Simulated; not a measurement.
{"formula": "LaCo2PN", "space_group": "Cmcm", "property": "optical response and colour of a metal", "method": {"name": "r²SCAN", "program": "dft", "known_error": "In our tests on 21 metals, its reflectance near 633 nm missed the measured one by 4 percentage points in the median, but by 19 to 28 in copper, TiN and AuAl₂, and in an earlier test by 38 in VN."}, "notes": ["The spectrum is that of independent particles, without local fields or spin–orbit coupling. The free electrons' damping isn't calculated, but taken as 0.1 eV. The transitions between bands are smeared by 0.1 eV, and their lifetimes, which would smooth peaks and dips, are left out.", "A reflectance is a flat surface's at normal incidence, and the colour is that of its mirror reflection in daylight. They and ε are means over polarisations. The film is free-standing and has that mean ε, and the sunlight is AM1.5G. The sphere is far smaller than the wavelength, and a value for a range is a mean over photon energy.", "These are the figures of the magnetic order that is given, and can change much with that order. The plasma energy and colour can be far off if the moments are false. r²SCAN misplaces the f levels of La, so the transitions from or to them are unreliable.", "The lowest plasmon is taken as the first energy at which ε₁ rises through zero with an ε₂ under 2, or under 5 if that zero is sharp. The strongest peak of energy loss can lie far higher. Over 8 eV ε₁ often grazes zero, so the plasmon can be many eV wide, and another zero could have counted. Its energy hasn't been tested against measurement.", "The remaining notes are on the crystal's structure and ground state.", "r²SCAN can give a metal moments that are too large, or that the real one lacks, and can choose the wrong order.", "r²SCAN puts the magnetic metals Cr, Fe and Co too low in energy beside many of their compounds, so this crystal's energy above the hull may be too high."], "caution": "The crystal's structure or ground state is in some doubt; see the notes after the results.", "values": {"unscreened_plasma_energy_of_free_electrons_eV": 2.47, "least_unscreened_plasma_energy_over_polarisations_eV": 1.88, "polarisation_of_plasmon_and_onset": "along a", "lowest_plasmon_eV": 15.23, "interband_onset_eV": null, "reflectance_percent": {"450 nm": 39, "550 nm": 41, "633 nm": 46, "650 nm": 47}, "permittivity_at_633_nm": {"ε1": 0.61, "ε2": 13}, "interband_ε2": {"0.5 eV": 50, "0.75 eV": 33, "1 eV": 26, "1.25 eV": 24, "1.5 eV": 20, "2 eV": 12, "3 eV": 9.7, "5 eV": 7.2}, "colour_CIELAB": {"L*": 71, "a*": 2, "b*": 3, "C*": 4}, "sunlight_absorbed_by_an_opaque_piece_percent": 50, "daylight_through_a_10_nm_film_percent": 37, "width_of_hyperbolic_range_eV": 0.0, "absorption_of_a_small_sphere_in_water_um2_per_um3": {"400 to 700 nm": 19, "700 to 1350 nm": 6.9}, "mean_interband_ε2_from_800_to_2500_nm": 29}, "structure": {"cell": {"a": 3.672, "b": 10.954, "c": 6.835}, "sites": [["La", "4c", 0, 0.4585, 0.25], ["Co", "8f", 0, 0.1739, 0.0526], ["P", "4c", 0, 0.7305, 0.25], ["N", "4a", 0, 0, 0]], "relaxed_in": "r²SCAN", "starting_structure": "a calculated one from the Alexandria database"}, "ground_state": {"method": "r²SCAN", "program": "dft", "energy_above_hull_meV_per_atom": 157, "magnetic_order": "antiferromagnetic"}, "notes_on_the_results": {"notes": ["The free electrons' plasma energy is 2.47 eV (3.0 along a, 2.4 along b and 1.9 along c). The plasmon is given for light polarised along a, where the crystal conducts best. That polarisation's ε₁ first rises through zero at 1.12 eV, but with an ε₂ of 20 that is too damped to count as a plasmon. The lowest zero that is sharp, or has little loss, is the plasmon at 15.23 eV.", "For light polarised along a, the ε₂ of the transitions between bands is already over 1 at 0.3 eV, the lowest energy that is looked at, so no onset is given. A clear window, in which it stays under 1 just above the plasmon, is looked for only where the plasmon lies under 5 eV.", "At 633 nm, by axis, ε is −0.29 + 12i along a, −1.0 + 12i along b and 3.1 + 15i along c.", "The absorption of a small sphere of it in water has no strong, clear peak between 0.5 and 5 eV, but rises to 41 μm² per μm³ by 5 eV. The sphere's plasmon needs ε₁ near −3.5 and a small ε₂.", "From 0.3 eV, the lowest energy that is looked at, to 2.38 eV, ε₁ is negative for one polarisation and positive for another, and that is the widest of several such stretches. But to count as hyperbolic it has to be larger in size than ε₂ in both, and no such range is 0.05 eV wide. Within that stretch it comes nearest at 0.79 eV, where ε is −14 + 25i along a, −3.0 + 46i along b and 14 + 25i along c.", "The remaining notes are on the crystal's structure and ground state.", "Against the structure on which the magnetic orders were first compared, the lowest one's relaxation strains the crystal by up to 1.2% and shifts atoms by up to 0.05 Å."]}, "run_times": {"this_property": ["r²SCAN single point with independent-particle optics (10 atoms, 800 k-points, 400-point k-mesh for the optics, 144 bands, k·p interpolation between the k-points, spin-polarised): 2.5 min on 16 vCPUs (Intel Xeon)."]}}